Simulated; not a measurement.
{"formula": "TaNbC2", "space_group": "P4/mmm", "property": "phonon-limited electrical resistivity", "method": {"name": "Harmonic phonons and their coupling to the electrons by linear response in r²SCAN, without spin–orbit coupling, and then the Boltzmann equation, whose result our own script scales to the converged plasma energy", "program": "dft", "known_error": "In our tests it gave 0.35 to 1.6 times the measured resistivities of 37 compounds, and typically 0.85 times."}, "notes": ["Ta and Nb are ordered here on sites with like surroundings, over which a real sample may mix them at random. The resistivity is the ordered model's. Scattering by disorder is left out, and can far outweigh the phonons', so the disordered alloy's may be many times higher.", "The mesh of phonons stands for a supercell 13 Å wide. The electrons' smearing of 0.4 eV, with which the phonons were calculated, can hide a weak charge-density wave. For the sums over the Fermi surface, the phonons and their coupling were interpolated onto a much denser mesh.", "The resistivity that is given without an axis is the inverse of the conductivity's mean over directions, the mean free path is a mean too, and the plasma energy a root mean square.", "Spin–orbit coupling is left out, which may matter with Ta.", "In our tests on 20 superconductors, λ in r²SCAN was typically 1.5 times the value inferred from experiment."], "values": {"resistivity_300K_microohm_cm": 22, "resistivity_by_axis_300K_microohm_cm": {"a": 22, "c": 21}, "resistivity_rise_300K_percent_per_K": 0.39, "resistivity_77K_microohm_cm": 3.1, "resistivity_of_8nm_wire_along_best_of_three_axes_300K_microohm_cm": 26, "current_weighted_mean_free_path_300K_nm": 3.4, "drude_lifetime_300K_fs": 3.6, "electronic_thermal_conductivity_by_wiedemann_franz_300K_W_per_m_K": 34, "plasma_energy_eV": 7.9, "plasma_energy_by_axis_eV": {"a": 7.9, "c": 8.0}, "root_mean_square_fermi_speed_1e6_m_per_s": 0.91, "states_of_both_spins_at_fermi_level_per_eV_per_atom": 0.33, "electron_phonon_coupling_lambda": 0.98, "transport_electron_phonon_coupling": 1.32, "phonon_energy_below_which_half_of_the_transport_coupling_lies_meV": 17, "phonon_energy_below_which_half_of_the_resistivity_at_77K_lies_meV": 15}, "structure": {"cell": {"a": 3.163, "c": 4.468}, "sites": [["Ta", "1a", 0, 0, 0], ["Nb", "1d", 0.5, 0.5, 0.5], ["C", "1b", 0, 0, 0.5], ["C", "1c", 0.5, 0.5, 0]], "relaxed_in": "r²SCAN", "starting_structure": "a calculated one from the Open Quantum Materials Database"}, "ground_state": {"method": "r²SCAN", "program": "dft", "energy_above_hull_meV_per_atom": 23, "magnetic_order": "none"}, "notes_on_the_results": {"notes": ["In μΩ cm, the resistivity is 1207 times the transport coupling, λ_tr, over the square of the plasma energy in eV, times 0.89 for how fully 300 K excites the phonons, and times 0.96 for the rest: the current favours the states that scatter least, and the bands change within kT of the Fermi level. The rise with temperature and the value at 77 K are by Ziman's formula, which at 77 K lay 10 to 80% above the full Boltzmann equation in our tests.", "The wire is a square one along c, the best of three directions at right angles, whose walls scatter every electron diffusely. Wires in other directions may differ: in our two tests on cubic metals, they gave up to 7% more in NiAl, and about twice as much in ReO₃.", "The mean free path isn't scaled to the converged plasma energy, and its convergence with the mesh for the Fermi surface wasn't checked. With an eighth of the points on the mesh for the Fermi surface, the resistivity comes out 4% lower, and changes by up to 4% along single directions, and the wire's differs by 4%. The full mesh's density of states is within 3% of the converged one. The phonons' own mesh wasn't refined.", "The remaining notes are on the crystal's structure and ground state.", "The crystal lies 23 meV per atom above another structure of this formula, one from our own calculations in space group P6_3/mmc."]}, "run_times": {"this_property": ["r²SCAN single point (4 atoms, 245 k-points): 5 s on 4 vCPUs (Intel Xeon).", "r²SCAN relaxation (4 atoms, 810 k-points, 4 steps): 10 s on 4 vCPUs (Intel Xeon).", "r²SCAN relaxation (4 atoms, 4,500 k-points, 5 steps): 11 s on 16 vCPUs (Intel Xeon).", "r²SCAN DFPT electron–phonon coupling with its ground state, Boltzmann resistivity and Eliashberg equations (4 atoms, 864 k-points, 32-point q-mesh, 16,384-point fine k- and q-mesh): 16 min on 16 vCPUs (Intel Xeon).", "Together these used 4.4 vCPU-hours."]}}